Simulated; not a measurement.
{"formula": "Mg2Ag4Zn5", "space_group": "Fmmm", "property": "relaxed structure and formation energy", "method": {"name": "r²SCAN", "program": "dft", "known_error": "On alloys and other crystals with few anions or none in our tests, it missed measured formation enthalpies by 0.05 eV per atom and volumes by 1.5% on average. Its competing phases and elements may have used any of our builds. Put on one zero, their energies agreed within 0.13 meV per atom in nine of ten, but about one magnetic run in fifty ended in another state."}, "notes": ["A learned potential took the relaxation's first steps, and DFT finished it. No distortion of lower symmetry was looked for, except any that an order of spins or orbitals brings, so the crystal may be unstable against one.", "The hull is built from a list of measured and predicted phases of these elements, in the same method. Most of those were relaxed by a learned potential and then loosely by DFT, which in a few left the potential's cell as it was.", "In our tests the cohesive energies of 22 transition metals missed by 0.4 eV per atom on average, and a compound carries its elements' errors in proportion.", "The states at the Fermi level are averaged over about 0.1 eV.", "A label such as Zn1 counts that element's sites, in the structure's order.", "The formation energy is relative to hcp Mg, fcc Ag and hcp Zn.", "Our list of phases has no other structure of this formula, so none was compared."], "structure": {"cell": {"a": 5.132, "b": 8.594, "c": 17.925}, "sites": [["Mg", "8i", 0, 0, 0.3987], ["Ag", "16m", 0, 0.1661, 0.129], ["Zn", "4a", 0, 0, 0], ["Zn", "8e", 0.25, 0.25, 0], ["Zn", "8f", 0.25, 0.25, 0.25]], "relaxed_in": "r²SCAN", "before_relaxation": {"source": "a calculated one from the Alexandria database", "space_group": "Fmmm", "cell": {"a": 5.182, "b": 8.7, "c": 18.189}, "sites": [["Mg", "8i", 0, 0, 0.3871], ["Ag", "16m", 0, 0.1659, 0.1287], ["Zn", "4a", 0, 0, 0], ["Zn", "8e", 0.25, 0.25, 0], ["Zn", "8f", 0.25, 0.25, 0.25]]}}, "values": {"formation_energy_eV_per_atom": -0.044, "energy_above_hull_meV_per_atom": 73, "cohesive_energy_eV_per_atom": 2.07, "band_gap_eV": 0.0, "states_at_fermi_level_per_eV_per_atom": 0.3, "unenhanced_sommerfeld_coefficient_mJ_per_K2_per_mol_of_atoms": 0.72, "density_g_per_cm3": 6.78, "volume_Å3_per_atom": 17.97, "magnetic_order": "none", "dimensions_of_bonding": 3, "is_polar": false, "nearest_neighbours_Å": {"Zn–Zn": 2.5, "Ag–Zn": 2.62, "Mg–Ag": 2.91}, "neighbours": {"Mg": "6 Ag (2 at 2.91 and 4 at 2.98 Å), 6 Zn (4 at 3.09 and 2 at 3.14 Å) and 1 Mg at 3.63 Å", "Ag": "5 Zn (2 at 2.62, 1 at 2.72 and 2 at 2.74 Å), 3 Ag (1 at 2.85 and 2 at 2.94 Å) and 3 Mg (1 at 2.91 and 2 at 2.98 Å)", "Zn1": "4 Zn at 2.50 Å, 4 Ag at 2.72 Å and 4 Mg at 3.14 Å [icosahedron]", "Zn2": "4 Zn (2 at 2.50 and 2 at 2.57 Å), 4 Ag at 2.74 Å and 4 Mg at 3.09 Å [icosahedron]", "Zn3": "2 Zn at 2.57 Å and 4 Ag at 2.62 Å"}, "lowest_mixture_of_other_formulas": [{"formula": "Ag6Zn7", "space_group": "R-3m", "share_of_atoms": 0.455, "formation_energy_eV_per_atom": -0.052, "structure_is_from": "Alexandria"}, {"formula": "MgAgZn", "space_group": "Imma", "share_of_atoms": 0.378, "formation_energy_eV_per_atom": -0.17, "structure_is_by_analogy": true}, {"formula": "Mg2AgZn3", "space_group": "R-3m", "share_of_atoms": 0.168, "formation_energy_eV_per_atom": -0.176, "structure_is_from": "Alexandria"}], "energy_above_that_mixture_meV_per_atom": 73}, "notes_on_the_results": {"notes": ["No lower state came from starting with parallel spins."]}, "run_times": {"relaxation_and_ground_state": ["The learned potential PET-MAD, first guess at the structure, which DFT may not use (11 atoms): 10 s on 4 vCPUs (AMD EPYC).", "r²SCAN single point, 5 runs (11 atoms): from 14 s (48 k-points, spin-polarised) to 33 s (448 k-points) on 4 vCPUs (Intel Xeon), summing to 1.9 min.", "r²SCAN relaxation, 2 runs (11 atoms): 14 s (240 k-points, 6 steps) and 24 s (448 k-points, 5 steps) on 16 vCPUs (Intel Xeon).", "r²SCAN single point with band energies (11 atoms, 256 k-points, bands at 192 k-points): 21 s on 16 vCPUs (Intel Xeon).", "Together these used 24 vCPU-minutes."]}}